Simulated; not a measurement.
{"formula": "GeSb4Te7", "space_group": "P-3m1", "property": "a calculation that gave no result", "of": {"calculation": "a search for hops corrected by DFT", "settings": {"ion": "Te", "by": "interstitial", "charge": 0, "directions": 1}}, "method": {"name": "a search for hops corrected by DFT, for the crystal as relaxed in r²SCAN+rVV10", "program": "UPET 0.3.1, and the DFT code"}, "notes": ["The remaining notes are on the crystal's structure and ground state.", "Without spin–orbit coupling, a narrow gap in r²SCAN+rVV10 of a compound of Sb, Te, Hg or Tl can be too wide as well as too narrow.", "With spin–orbit coupling a gap in r²SCAN+rVV10 is usually too narrow, so it needn't be nearer the real one than the gap without."], "structure": {"cell": {"a": 4.27, "c": 24.055}, "sites": [["Ge", "1a", 0, 0, 0], ["Sb", "2d", "1/3", "2/3", 0.1528], ["Sb", "2d", "1/3", "2/3", 0.4176], ["Te", "1b", 0, 0, 0.5], ["Te", "2c", 0, 0, 0.2234], ["Te", "2d", "1/3", "2/3", 0.6533], ["Te", "2d", "1/3", "2/3", 0.9304]], "relaxed_in": "r²SCAN+rVV10", "starting_structure": "a calculated one from the Materials Project"}, "ground_state": {"method": "r²SCAN+rVV10", "program": "dft", "energy_above_hull_meV_per_atom": 2, "magnetic_order": "none"}, "notes_on_the_results": {"notes": ["No barrier is given for interstitial Te in a neutral cell, since one candidate hop's saddle wasn't reached or wasn't sought, and the learned potential's rough energy halfway along it leaves open that this hop gives a lower path. The search ran in the learned potential PET-MAD, in a supercell of 108 atoms that repeats every 12.8 Å, with the crystal's lattice held. The supercell is neutral, but its interstitial may pass charge to the crystal's bands, and a real one may be charged. As the potential relaxes it, without DFT, the interstitial can rest in several forms. Form A is a pair of Te atoms 2.72 Å apart that share one Te2 site. Form B, which is 0.03 eV higher, is a pair of Te atoms 2.72 Å apart that share one Te3 site. Form C, which is 0.41 eV higher, is at (0.33, 0.67, 0.29), with 2 Sb at 3.48 to 3.51 Å and 6 Te at 3.06 Å. Form D, which is 0.64 eV higher, is at (0.39, 0.19, 0.29), with 5 Sb at 4.08 to 4.70 Å, 2 Te at 2.76 Å and 4 more Te at 3.43 to 3.61 Å. In r²SCAN+rVV10, with the potential's correction for the cell's size, form B is the lowest, and form A is 0.05 eV higher. Energies are counted from the interstitial's lowest form, and the potential's values, with the same correction for the cell's size, are in brackets. Those, and the lengths of the hops, come from structures that the potential relaxed and DFT didn't. The interstitial's hops calculated in r²SCAN+rVV10 are one from form B to form B, in which 2 atoms move together, by 0.81 and 0.81 Å, with its saddle at 0.07 eV (0.12); one from form A to form A, in which 2 atoms move together, by 0.78 and 0.78 Å, at 0.11 eV (0.07); one from form B to form B, in which 3 atoms move together, by 1.22, 1.15 and 1.15 Å, at 0.18 eV (0.20); one from form A to form A, in which 3 atoms move together, by 1.19, 1.19 and 1.19 Å, at 0.22 eV (0.11). The potential's own energies, on structures that it relaxed and DFT didn't, give 0.11 eV. Taken as they stand, DFT's give a path along a, or along a like direction in a separate row at 0.18 eV, which includes +0.01 eV for the cell's size, from structures that the potential relaxed and DFT didn't. That figure fails a check, so it may be far off, and doesn't count as a value. For such a defect a potential can be much farther from DFT than for a simple ion in a salt. In the supercell the potential has 0.11 eV for the saddle that limits its own easiest path, and on the same structures, with no atom moved, a second potential, PET-OMat, has 0.12 eV."]}, "run_times": {"this_calculation": ["The learned potential PET-MAD, relaxations and nudged elastic bands for an interstitial's hops (109 atoms, at least 4 paths, minima and saddles relaxed again with 325 atoms): 2.4 min on 16 vCPUs (Intel Xeon).", "The learned potential PET-MAD, finite-difference Hessian to precondition DFT's steps, 6 runs (109 atoms): 90 to 96 s each on 4 vCPUs (Intel Xeon), summing to 9.2 min.", "r²SCAN+rVV10 single point, 12 runs (109 atoms, 4 k-points, spin-polarised): 2.2 to 3.2 min each on 16 vCPUs (AMD EPYC), summing to 31 min.", "Together these used 9.6 vCPU-hours."]}}